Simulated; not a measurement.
{"formula": "Pa9O2N14", "space_group": "P-3", "property": "relaxed structure and formation energy", "method": {"name": "r²SCAN", "program": "dft", "known_error": "On compounds of Pa to Cm in our tests, with or without rVV10, it missed over 50 measured formation enthalpies by 0.07 to 0.08 eV per atom and 147 volumes by 2.2% on average. Its competing phases and elements may have used any of our builds. Put on one zero, their energies agreed within 0.13 meV per atom in nine of ten, but about one magnetic run in fifty ended in another state."}, "notes": ["A learned potential took the relaxation's first steps, and DFT finished it. No distortion of lower symmetry was looked for, except any that an order of spins or orbitals brings, so the crystal may be unstable against one.", "The values with spin–orbit coupling rest on a further run, with no atom moved. All the others leave it out. With Pa to Cm we haven't tested the coupling's effect on the formation energy against measurement, and it can differ much between functionals and between programs.", "The hull is built from a list of measured and predicted phases of these elements, in the same method. Most of those were relaxed by a learned potential and then loosely by DFT, which in a few left the potential's cell as it was.", "In our tests the cohesive energies of Th to Cm missed by up to 1 eV per atom.", "The states at the Fermi level are averaged over about 0.1 eV.", "A label such as Pa1 counts that element's sites, in the structure's order.", "The formation energy is relative to tetragonal Pa, O₂ molecules and N₂ molecules.", "Our list of phases has no other structure of this formula, so none was compared.", "Few compounds of Pa have been made, so a missing competing phase is likelier than usual.", "Protactinium has no stable isotope, so this crystal is radioactive."], "values": {"formation_energy_eV_per_atom": -2.15, "energy_above_hull_meV_per_atom": 19, "cohesive_energy_eV_per_atom": 7.35, "band_gap_eV": 0.0, "states_at_fermi_level_per_eV_per_atom": 0.46, "unenhanced_sommerfeld_coefficient_mJ_per_K2_per_mol_of_atoms": 1.09, "density_g_per_cm3": 10.69, "volume_Å3_per_atom": 14.34, "magnetic_order": "none", "formation_energy_with_spin_orbit_eV_per_atom": -2.181, "band_gap_with_spin_orbit_eV": 0.0, "states_at_fermi_level_with_spin_orbit_per_eV_per_atom": 0.43, "dimensions_of_bonding": 3, "is_polar": false, "nearest_neighbours_Å": {"Pa–N": 2.24, "Pa–O": 2.3}, "neighbours": {"Pa1": "8 N (2 at 2.38 and 6 at 2.46 Å) [PaN₈ cube]", "Pa2": "6 N (3 at 2.29 and 3 at 2.44 Å) and 1 O at 2.30 Å", "Pa3": "6 N at 2.24 to 2.36 Å and 1 O at 2.30 Å", "O": "4 Pa at 2.30 Å", "N1": "4 Pa (3 at 2.27 and 1 at 2.38 Å)", "N2": "4 Pa at 2.29 to 2.46 Å", "N3": "4 Pa (1 at 2.24 and 3 at 2.36 Å)"}, "shortest_distances_of_other_pairs_Å": {"Pa–Pa": 3.67}, "lowest_mixture_of_other_formulas": [{"formula": "Pa7N12", "space_group": "R-3", "share_of_atoms": 0.76, "formation_energy_eV_per_atom": -1.9, "structure_is_by_analogy": true}, {"formula": "PaON", "space_group": "Pnma", "share_of_atoms": 0.24, "formation_energy_eV_per_atom": -3.02, "structure_is_from": "Alexandria"}], "energy_above_that_mixture_meV_per_atom": 19}, "structure": {"cell": {"a": 6.649, "c": 9.365}, "sites": [["Pa", "1a", 0, 0, 0], ["Pa", "2d", "1/3", "2/3", 0.0122], ["Pa", "6g", 0.0208, 0.3293, 0.3403], ["O", "2d", "1/3", "2/3", 0.2578], ["N", "2c", 0, 0, 0.254], ["N", "6g", 0.0262, 0.6692, 0.9043], ["N", "6g", 0.0357, 0.3613, 0.5918]], "relaxed_in": "r²SCAN", "before_relaxation": {"source": "a calculated one from the Alexandria database", "space_group": "P-3", "cell": {"a": 6.665, "c": 9.387}, "sites": [["Pa", "1a", 0, 0, 0], ["Pa", "2d", "1/3", "2/3", 0.0122], ["Pa", "6g", 0.0206, 0.3293, 0.3406], ["O", "2d", "1/3", "2/3", 0.2579], ["N", "2c", 0, 0, 0.2542], ["N", "6g", 0.0255, 0.6693, 0.9047], ["N", "6g", 0.0352, 0.361, 0.5914]]}}, "notes_on_the_results": {"notes": ["Through its 8 N, Pa1 shares edges with 12 Pa. Through their 1 O and 6 N, Pa2 and Pa3 each share edges with 9 Pa, and corners with 3 Pa.", "The relaxed crystal is itself among the listed phases, one from Alexandria.", "No lower state came from starting with parallel spins. The first, coarse run had moments, which died in the relaxation.", "Its Fermi level lies about 0.2 eV below a gap of about 1.7 eV, with 1 hole between them for every 25 atoms. A functional without exact exchange, or a high symmetry, can spread out a carrier that the real crystal traps. DFT can miss strong correlation in the 5f bands of protactinium, so the real states at the Fermi level may be quite different."]}, "run_times": {"relaxation_and_ground_state": ["The learned potential PET-MAD, first guess at the structure, which DFT may not use (25 atoms): 32 s on 4 vCPUs (AMD EPYC).", "r²SCAN single point, 2 runs (25 atoms): 31 s (81 k-points, light settings) and 36 s (24 k-points, spin-polarised) on 4 vCPUs (Intel Xeon).", "r²SCAN single point, 4 runs (25 atoms): from 16 s (81 k-points, spin-polarised, light settings) to 70 s (288 k-points, spin-polarised) on 16 vCPUs (Intel Xeon), summing to 2.6 min.", "r²SCAN relaxation, 2 runs (25 atoms, 150 k-points, spin-polarised, 6 steps): 66 to 96 s each on 16 vCPUs (Intel Xeon).", "r²SCAN single point with band energies (25 atoms, 150 k-points, bands at 116 k-points): 25 s on 16 vCPUs (Intel Xeon).", "r²SCAN single point with density of states (25 atoms, 48 k-points, 384-point k-mesh for the density of states): 22 s on 16 vCPUs (Intel Xeon).", "r²SCAN+SOC single point with density of states (25 atoms, 48 k-points, 384-point k-mesh for the density of states): 49 s on 16 vCPUs (Intel Xeon).", "Together these used 2.0 vCPU-hours."]}}